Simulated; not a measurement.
{"formula": "C10H13ClN3O3P", "space_group": "P-1", "property": "orbital make-up of the electronic states", "method": {"name": "r²SCAN+rVV10, with Löwdin's projections of the states", "program": "our DFT code", "known_error": "In our tests on 61 crystals, our DFT code and VASP agreed within 0.05 eV on a centre and 1 point on a share nine times in ten, but another choice of orbitals often changes a share by 10 to 60% of itself, and typically moves a centre by 0.1 eV, or by 0.3 for an early metal's d and 0.7 for a metal's p."}, "notes": ["Our DFT code projects the states on free atoms' orbitals, made orthogonal by Löwdin's method, and our own script averages over energy, so counts and shares are approximate.", "A shell's centre is the mean energy of the middle 80% of its filled states, over all its element's atoms, and its marks are the means around their 10% and 90% points. Its count includes its share of the bonds, so a formally empty shell has one too.", "Energies are from the valence-band top, and states are counted down to −12 eV. A shell may have gaps between its marks, so its centre is a mean and needn't be a level. Weight in a distant band can pull a mark far out, and the centre too.", "The shares of the highest filled and the lowest empty state are means over any states that are degenerate with them. Those within 0.3 eV can differ, since a flatter band nearby can outweigh that state.", "The rest of the states lies in shells that aren't named, such as most elements' outer s, or in no orbital, as between the atoms.", "The remaining notes are on the crystal's structure and ground state.", "In a crystal of molecules, the gap in r²SCAN+rVV10 was typically 35 to 45% narrower than by G₀W₀ in our tests."], "caution": "Some of these results are doubtful; see the notes after them.", "structure": {"cell": {"a": 7.73, "b": 8.013, "c": 10.128, "alpha": 93.02, "beta": 98.45, "gamma": 95.45}, "sites": [["C", "2i", 0.0618, 0.2597, 0.5046], ["C", "2i", 0.1086, 0.8656, 0.1081], ["C", "2i", 0.152, 0.1751, 0.4015], ["C", "2i", 0.1667, 0.6499, 0.9706], ["C", "2i", 0.2403, 0.6595, 0.2054], ["C", "2i", 0.2425, 0.5705, 0.0803], ["C", "2i", 0.3235, 0.422, 0.1077], ["C", "2i", 0.367, 0.4266, 0.2448], ["C", "2i", 0.386, 0.1046, 0.8389], ["C", "2i", 0.4205, 0.0059, 0.7167], ["H", "2i", 0.0542, 0.9854, 0.1145], ["H", "2i", 0.0807, 0.7601, 0.524], ["H", "2i", 0.1011, 0.3949, 0.5134], ["H", "2i", 0.0957, 0.2109, 0.6026], ["H", "2i", 0.1144, 0.22, 0.3022], ["H", "2i", 0.1268, 0.0384, 0.3944], ["H", "2i", 0.2983, 0.959, 0.6513], ["H", "2i", 0.2921, 0.0325, 0.89], ["H", "2i", 0.3345, 0.6046, 0.4052], ["H", "2i", 0.3322, 0.2206, 0.8088], ["H", "2i", 0.3467, 0.3238, 0.0378], ["H", "2i", 0.5054, 0.0793, 0.6593], ["H", "2i", 0.5077, 0.1376, 0.9086], ["P", "2i", 0.4721, 0.2813, 0.3471], ["O", "2i", 0.3415, 0.2146, 0.4425], ["O", "2i", 0.361, 0.6503, 0.5683], ["O", "2i", 0.4896, 0.1383, 0.2389], ["N", "2i", 0.1008, 0.7944, 0.9832], ["N", "2i", 0.1753, 0.8058, 0.222], ["N", "2i", 0.3165, 0.5703, 0.3033], ["Cl", "2i", 0.1589, 0.5599, 0.8104]], "relaxed_in": "r²SCAN+rVV10", "starting_structure": "a measured one from the Crystallography Open Database"}, "values": {"filled_shells": {"C 2p": {"electrons_per_atom": 2.8, "centre_eV": -4.94, "lower_mark_eV": -9.3, "upper_mark_eV": -1.3}, "H 1s": {"electrons_per_atom": 0.7, "centre_eV": -5.29, "lower_mark_eV": -10.3, "upper_mark_eV": -2.2}, "P 3p": {"electrons_per_atom": 1.3, "centre_eV": -6.4, "lower_mark_eV": -10.6, "upper_mark_eV": -3.0}, "O 2p": {"electrons_per_atom": 4.8, "centre_eV": -3.79, "lower_mark_eV": -8.3, "upper_mark_eV": -1.5}, "N 2p": {"electrons_per_atom": 3.7, "centre_eV": -4.34, "lower_mark_eV": -10.2, "upper_mark_eV": -0.7}, "Cl 3p": {"electrons_per_atom": 5.0, "centre_eV": -3.03, "lower_mark_eV": -6.5, "upper_mark_eV": -1.5}}, "shares_within_0.3_eV_of_the_valence_band_top_percent": {"C 2p": 73, "N 2p": 15, "Cl 3p": 6, "O 2p": 4, "the rest": 1}, "shares_within_0.3_eV_of_the_conduction_band_bottom_percent": {"C 2p": 66, "N 2p": 21, "Cl 3p": 3, "P 3p": 2, "O 2p": 2, "the rest": 5}, "shares_of_the_highest_filled_state_percent": {"C 2p": 67, "N 2p": 19, "Cl 3p": 9, "O 2p": 3, "the rest": 1}, "shares_of_the_lowest_empty_state_percent": {"C 2p": 65, "N 2p": 21, "P 3p": 3, "Cl 3p": 3, "O 2p": 2, "H 1s": 1, "the rest": 5}}, "ground_state": {"method": "r²SCAN+rVV10", "program": "our DFT code", "energy_above_hull_meV_per_atom": 268, "magnetic_order": "none"}, "notes_on_the_results": {"notes": ["What a shell has below the lowest energy that is counted, as in the 2s bands of N, O and F, is left out, so its count can be short. That limit may run through a band here, so the marks and centres of H 1s, P 3p and N 2p may depend on it.", "The remaining notes are on the crystal's structure and ground state.", "Its volume ends 7% smaller than in the measured structure from which it began. The calculation leaves out thermal and zero-point expansion."]}, "run_times": {"this_property": ["Our DFT code, r²SCAN+rVV10 single point with density of states (62 atoms, 48 k-points, 336-point k-mesh for the density of states): 5.1 min on 16 vCPUs (Intel Xeon)."]}}